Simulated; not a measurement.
{"formula": "Sr3Ca3TiS8", "space_group": "R-3m", "property": "lattice thermal conductivity", "of": {"temperature_K": 300}, "method": {"name": "the phonons' Boltzmann equation with three-phonon, four-phonon and isotope scattering, and wave-like tunnelling between branches, on forces from r²SCAN+rVV10", "program": "The DFT code, phono3py 4.13 and FourPhonon 1.3, with our own scripts for the force constants", "known_error": "In our test of r²SCAN near 300 K on 44 crystals that are bonded in three dimensions, it lay typically 13% above single crystals' measured values and 50% above polycrystals', and one in ten was off by a factor of 2."}, "notes": ["Sr and Ca are ordered here on sites with like surroundings, over which a real sample may mix them at random. The conductivity is the ordered model's. Scattering by disorder is left out, so the disordered alloy's may be several times lower, above all where it mixes unlike masses.", "The conductivity is a mean over directions, for the perfect lattice as it is at 0 K, whether or not that survives to this temperature.", "The force constants were fitted to the forces in 84 randomly displaced supercells, with Born charges found by perturbation theory with r²SCAN.", "The strongest bonds set the cubic forces' share, which says little of a loosely held atom.", "The carriers' medians are weighted by the heat that each mode carries, and that of the free path needn't be the product of the other two. These medians follow whichever modes still carry the heat, so more scattering can raise them.", "Branches are counted from the lowest at each wavevector.", "The phonons' mesh has 441 wavevectors, and a listed mode's share of the heat is that of all its equivalent wavevectors together. The modes nearest Γ also stand for the longer waves that the mesh misses, so their shares, and those of the lowest frequencies, depend on the mesh.", "Tunnelling between branches is in the conductivity, and is left out of the shares of the heat and of the medians.", "An element's sites are numbered in the order in which the structure lists them.", "Wavevectors q are in the reciprocal axes of the conventional cell.", "The remaining notes are on the crystal's structure and ground state.", "The gap in r²SCAN+rVV10 is typically 20 to 30% too narrow, by our tests."], "structure": {"cell": {"a": 8.058, "c": 20.272}, "sites": [["Sr", "9d", 0.5, 0, 0.5], ["Ca", "9e", 0.5, 0, 0], ["Ti", "3a", 0, 0, 0], ["S", "6c", 0, 0, 0.2549], ["S", "18h", 0.1481, 0.8519, 0.0699]], "relaxed_in": "r²SCAN+rVV10", "starting_structure": "a calculated one from the Alexandria database"}, "values": {"conductivity_W_per_m_K": 3.9, "conductivity_by_axis_W_per_m_K": {"a": 3.5, "b": 3.5, "c": 4.7}, "isotopically_pure_conductivity_W_per_m_K": 3.9, "conductivity_in_100_nm_grains_W_per_m_K": 2.4, "conductivity_by_axis_within_one_100_nm_grain_W_per_m_K": {"a": 2.3, "b": 2.3, "c": 2.6}, "frequency_below_which_heat_is_carried_in_100_nm_grains_cm-1": {"50%": 63, "90%": 172}, "percent_of_heat_by_the_lowest_three_branches_in_100_nm_grains": 69, "lattice_thermal_diffusivity_mm2_per_s": 2.6, "isochoric_heat_capacity_MJ_per_m3_K": 1.51, "heat_carriers": {"median_free_path_nm": 50, "median_speed_km_per_s": 2.9, "median_lifetime_ps": 17, "percent_of_heat_capacity_that_carries_half_the_heat": 0.7}, "frequency_below_which_heat_is_carried_cm-1": {"50%": 49, "90%": 126}, "percent_of_heat_by_frequency_cm-1": {"0 to 40": 38, "40 to 60": 25, "60 to 80": 18, "80 to 100": 6, "100 to 120": 3, "120 to 140": 2, "140 to 160": 2, "160 to 180": 2, "180 to 200": 2, "over 200": 4}, "percent_of_heat_by_branch": {"1": 34, "2": 24, "3": 23, "4": 3, "5": 2, "6": 1, "7 to 45": 13}, "modes_that_carry_the_most_heat": [{"branch": 2, "at": "q = (0, 1/7, 1/3)", "equivalent_wavevectors": 6, "frequency_cm-1": 27, "speed_km_per_s": 2.9, "lifetime_ps": 110, "percent_of_heat": 6.0}, {"branch": 3, "at": "q = (0, 0, 1/3)", "equivalent_wavevectors": 2, "frequency_cm-1": 32, "speed_km_per_s": 5.7, "lifetime_ps": 82, "percent_of_heat": 5.7}, {"branch": 1, "at": "q = (0, 1/7, 1/3)", "equivalent_wavevectors": 6, "frequency_cm-1": 26, "speed_km_per_s": 2.8, "lifetime_ps": 110, "percent_of_heat": 5.6}, {"branch": 3, "at": "q = (1/7, 0, 0)", "equivalent_wavevectors": 6, "frequency_cm-1": 39, "speed_km_per_s": 5.6, "lifetime_ps": 20, "percent_of_heat": 4.9}, {"branch": 1, "at": "q = (1/7, 1/7, 0)", "equivalent_wavevectors": 6, "frequency_cm-1": 35, "speed_km_per_s": 2.9, "lifetime_ps": 72, "percent_of_heat": 3.2}, {"branch": 3, "at": "q = (1/7, 0, 1/3)", "equivalent_wavevectors": 6, "frequency_cm-1": 49, "speed_km_per_s": 5.4, "lifetime_ps": 17, "percent_of_heat": 3.1}, {"branch": 1, "at": "q = (1/7, 0, 0)", "equivalent_wavevectors": 6, "frequency_cm-1": 22, "speed_km_per_s": 3.4, "lifetime_ps": 34, "percent_of_heat": 3.0}, {"branch": 2, "at": "q = (1/7, 0, 0)", "equivalent_wavevectors": 6, "frequency_cm-1": 25, "speed_km_per_s": 3.8, "lifetime_ps": 24, "percent_of_heat": 2.7}], "heat_capacity_weighted_anharmonic_linewidth_percent_of_frequency": 1.6, "cubic_forces_at_classical_thermal_displacements_percent_of_harmonic": 18, "four_phonon_percent_of_heat_carrying_phonons_scattering": 5, "tunnelling_percent_of_conductivity": 6}, "ground_state": {"method": "r²SCAN+rVV10", "program": "dft", "energy_above_hull_meV_per_atom": 55, "magnetic_order": "none"}, "notes_on_the_results": {"notes": ["The conductivity would be 5% higher without four-phonon scattering, and unchanged in the relaxation-time approximation.", "Our own correction for the longest sound waves, which phono3py's mesh samples poorly, gives 14% of the conductivity.", "The grains' walls are taken to scatter every phonon. The conductivity in grains includes 0.24 W/(m K) of tunnelling, which was calculated again with the walls' scattering added to the modes' widths. The values by axis within one grain include tunnelling.", "Tunnelling isn't calculated again for the mean values without four-phonon scattering and with one isotope of each element, but is held at 0.24 W/(m K).", "By the fitted force constants, the lowest optical mode at Γ is 72 cm⁻¹, moving the atoms mostly perpendicular to c, with 86% of its kinetic energy on Sr and 12% on S (12% on S2); and the lowest mode of the waves that double the cell, at q = (0, 1/2, 1), is 58 cm⁻¹, moving the atoms mostly perpendicular to c, with 63% of its kinetic energy on Sr, 23% on S (15% on S2) and 14% on Ca. A mode can be low because its atoms are heavy, so these shares needn't show which atom is held most loosely.", "A separate calculation of its harmonic spectrum, by frozen waves, found no imaginary mode at its own wavevectors."]}, "run_times": {"this_property": ["Drawing of randomly displaced supercells: 2 s on 4 vCPUs (Intel Xeon).", "r²SCAN+rVV10 single point, 88 runs: from 6 s (45 atoms, 4 k-points) to 33 s (75 atoms, 12 k-points) on 16 vCPUs (AMD EPYC), summing to 22 min.", "r²SCAN DFPT permittivity and Born charges with their ground state (15 atoms, 50 k-points, further k-points of its own for the field's response): 24 s on 16 vCPUs (AMD EPYC).", "phono3py and FourPhonon, phonon Boltzmann transport with three-phonon scattering and randomly sampled four-phonon processes, after a fit of force constants to given forces (15 atoms, 441 three-phonon q-points): 3.7 min on 16 vCPUs (AMD EPYC).", "Together these used 6.9 vCPU-hours."]}}